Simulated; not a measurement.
{"formula": "MgGeP2", "space_group": "I-42d", "property": "point defect", "of": {"defect": "P vacancy"}, "method": {"name": "DD-RSH-CAM supercell at one k-point, with the atoms held where r²SCAN left them after a search in PBEsol, and corrected for its size", "program": "VASP 6.6.1, with our DFT code for the band gap and the permittivities, and pydefect 0.10.1 for the correction", "known_error": "Seven anion vacancies' levels were 0.2 eV from measured ones on average."}, "notes": ["Charges from +3 to −3 were calculated, in a supercell of 48 atoms whose images lie 10.5 Å apart. There, at one mean-value k-point, away from Γ, VASP relaxed 19 defect structures with PBEsol, and then, with r²SCAN, the best at each charge that the defect held. A relaxation stops, often at its first step in the second functional, once it is predicted to gain under 4 meV more in the first or 8 meV in the second, and that gain is counted. One that runs out of steps may have up to 50 meV left. The size correction (after Kumagai and Oba) uses a static permittivity of 10.4 to 11.0 by axis.", "The remaining notes are on the crystal's structure and ground state.", "The gap in r²SCAN is typically 20 to 30% too narrow, by our tests."], "caution": "Some of these results are doubtful; see the notes after them.", "structure": {"cell": {"a": 5.765, "c": 10.616}, "sites": [["Mg", "4a", 0, 0, 0], ["Ge", "4b", 0, 0, 0.5], ["P", "8d", 0.2804, 0.25, 0.125]], "relaxed_in": "r²SCAN", "starting_structure": "a calculated one from the Materials Project"}, "values": {"host_band_gap_eV": 2.23, "stable_charges": [3, 1, 0, -1], "further_charges_may_be_stable": true, "transition_levels": [{"charges": "+3/+1", "above_valence_band_eV": 0.27, "below_conduction_band_eV": 1.95}, {"charges": "+1/0", "above_valence_band_eV": 0.89, "below_conduction_band_eV": 1.34}, {"charges": "0/-1", "above_valence_band_eV": 1.25, "below_conduction_band_eV": 0.98}]}, "ground_state": {"method": "r²SCAN", "program": "our DFT code", "energy_above_hull_meV_per_atom": 4, "magnetic_order": "none"}, "notes_on_the_results": {"notes": ["VASP then ran DD-RSH-CAM on six of the defect's structures and on the perfect cell, with the atoms held. Those are the states that were stable in r²SCAN or might become so, and the hybrid hasn't tested any other charge. The valence-band top is the perfect cell's highest level, moved by r²SCAN's step from its k-point to the true top, and the gap of 2.2 eV is DD-RSH-CAM's by our DFT code. DD-RSH-CAM's share of exact exchange falls from 100% at short range to 12% at long range, which is the inverse of the crystal's electronic permittivity, and is half way between at 0.4 Å.", "As the Fermi level rises through the gap, the defect's charge goes from +3 to +1, then 0, then −1. (+3/+1) lies 0.27 eV above the valence-band top and 1.95 eV below the conduction-band bottom. It takes more than one electron at once, but there the charge +2 lies 0.01 eV higher, so near that a negative U isn't shown. (+1/0) lies 0.89 eV above the valence-band top and 1.34 eV below the conduction-band bottom. (0/−1) lies 1.25 eV above the valence-band top and 0.98 eV below the conduction-band bottom.", "Counting from the valence-band top, the study from r²SCAN's energies, in HSE06's gap of 2.1 eV, has (+3/+1) at 0.05 eV; (+1/0) at 0.73 eV; (0/−1) at 1.09 eV. That puts (+3/+1) 2.06 eV, (+1/0) 1.38 eV and (0/−1) 1.02 eV below HSE06's conduction-band bottom.", "At a charge of +3, its 2 nearest Ge (at first 2.33 Å away) move about 0.55 Å outwards, and its 2 nearest Mg (at first 2.54 Å away) move about 0.4 Å outwards. At a charge of +1, its 2 nearest Ge (at first 2.33 Å away) move about 0.1 Å inwards, and its 2 nearest Mg (at first 2.54 Å away) move about 0.1 Å outwards. At a charge of 0, with one unpaired electron and 68% of the atoms' spin on two Ge and two P, its 2 nearest Ge (at first 2.33 Å away) move about 0.15 Å inwards, and its 2 nearest Mg (at first 2.54 Å away) move about 0.05 Å inwards. At a charge of −1, its 2 nearest Ge (at first 2.33 Å away) move about 0.25 Å inwards, and its 2 nearest Mg (at first 2.54 Å away) move by 0.1 to 0.4 Å inwards.", "That near the valence-band top, and at so high a charge, (+3/+1) may not lie in the gap at all, given the error of the correction for the cell's size."]}, "run_times": {"this_property": ["Our DFT code, r²SCAN DFPT permittivity and Born charges with their ground state (8 atoms, 5×5×5 k-mesh, further k-points of its own for the field's response): 41 s on 4 vCPUs (Intel Xeon 6975P-C).", "Our DFT code, RPA@r²SCAN dielectric matrix at one q-point with its ground state (8 atoms, 4 k-points, 736 empty bands, 150 eV screening cutoff): 8 s on 16 vCPUs (AMD EPYC).", "Our DFT code, DD-RSH-CAM single point (8 atoms, 75 k-points): 21 s on 16 vCPUs (Intel Xeon).", "Our DFT code, DD-RSH-CAM's screened stand-in single point with band energies (8 atoms, 75 k-points, bands at 2 k-points): 45 s on 16 vCPUs (AMD EPYC).", "Our DFT code, r²SCAN single point (8 atoms, 75 k-points): 6 s on 4 vCPUs (AMD EPYC).", "Our DFT code, HSE06 single point with band energies (8 atoms, 75 k-points, bands at 2 k-points): 31 s on 16 vCPUs (AMD EPYC).", "Our DFT code, r²SCAN single point with band energies (8 atoms, 5×5×5 k-mesh, bands at 4 k-points): 6 s on 4 vCPUs (AMD EPYC).", "Our DFT code, r²SCAN DFPT Γ-point phonons, permittivity and Born charges with their ground state (8 atoms, 5×5×5 k-mesh, further k-points of its own for the field's response): 55 s on 4 vCPUs (AMD EPYC 9R45).", "pydefect, finite-size charge corrections, 27 runs: 1 to 3 s each on 4 vCPUs (AMD EPYC), summing to 60 s.", "Its runs, timed or not, include those on the perfect crystal, and the semilocal search for the defect's structures."]}}